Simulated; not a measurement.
{"formula": "USb2O6", "space_group": "C2/m", "property": "dielectric response", "method": {"name": "r²SCAN perturbation theory for the field, and r²SCAN+rVV10 finite displacements for the vibrations, at 0 K", "program": "dft", "known_error": "In our tests against measurements, in r²SCAN, electronic permittivities over 5, in transition metals' compounds, were typically 16% too high (12 crystals), and static ones under 20 in those compounds were 13% off (10, mostly measured at room temperature), but no tested crystal had Pa or a heavier actinide."}, "notes": ["In our tests on crystals that have gaps under 1.5 eV and no Pb or Bi, the electronic permittivity was up to 40% off.", "The indices and the reflectance, at normal incidence, hold well below the gap and above the vibrations, and the polarisability is by Clausius and Mossotti's relation. A single permittivity is a mean over directions, and the single index and the reflectance follow from the mean electronic permittivity. The principal indices are listed lowest first, and the birefringence is their spread.", "Tensors have x along a and y in the plane of a and b, and a Born tensor is that of the atom at its site's listed position, with a row for each direction of the field. An element's sites are numbered in the structure's order.", "The listed frequencies are harmonic, at Γ and transverse, with each degenerate set given once. Stability away from Γ wasn't calculated.", "The values leave out spin–orbit coupling.", "The remaining notes are on the crystal's structure and ground state.", "Where empty 5f levels set the gap, that in r²SCAN+rVV10 can be far narrower than a hybrid functional's, and we haven't tested it against measurement.", "With spin–orbit coupling a gap in r²SCAN+rVV10 is usually too narrow, so it needn't be nearer the real one than the gap without."], "caution": "Some of these results are doubtful; see the notes after them.", "values": {"static_permittivity": 17.6, "electronic_permittivity": 5.26, "ionic_permittivity": 12.3, "refractive_index": 2.29, "principal_refractive_indices": [2.169, 2.284, 2.418], "birefringence": 0.249, "reflectance_below_the_gap": 0.154, "electronic_polarisability_Å3_per_formula_unit": 18.5, "static_permittivity_tensor": [[14.6, 0, 1.39], [0, 28.5, 0], [1.39, 0, 9.64]], "electronic_permittivity_tensor": [[5.21, 0, 0.06], [0, 5.85, 0], [0.06, 0, 4.71]], "born_charges_e": [{"site": "U", "mean": 6.27, "tensor": [[5.68, 0, 1.27], [0, 6.94, 0], [0.99, 0, 6.18]]}, {"site": "Sb", "mean": 3.98, "tensor": [[3.75, 0, 0.29], [0, 4.69, 0], [0.18, 0, 3.5]]}, {"site": "O1", "mean": -1.98, "tensor": [[-1.55, 0, -1.42], [0, -1.13, 0], [-1.1, 0, -3.27]]}, {"site": "O2", "mean": -2.64, "tensor": [[-1.86, 0, -0.67], [0, -3.78, 0], [-0.28, 0, -2.28]]}, {"site": "O3", "mean": -2.49, "tensor": [[-3.18, 0, 1.16], [0, -3.26, 0], [0.7, 0, -1.04]]}], "infrared_active_frequencies_cm-1": [94, 95, 134, 208, 238, 248, 298, 351, 466, 474, 603, 803], "permittivity_that_each_adds": [0.43, 1.18, 0.85, 0.41, 4.87, 0.26, 2.23, 0.4, 0.0, 0.89, 0.46, 0.33], "other_optical_frequencies_cm-1": [114, 147, 154, 216, 222, 273, 318, 374, 536, 601, 664, 797], "highest_polar_longitudinal_frequency_cm-1": 901}, "structure": {"cell": {"a": 13.542, "b": 3.975, "c": 5.054, "beta": 103.96}, "sites": [["U", "2a", 0, 0, 0], ["Sb", "4i", 0.3085, 0, 0.2646], ["O", "4i", 0.0837, 0, 0.3402], ["O", "4i", 0.1962, 0, 0.9039], ["O", "4i", 0.4321, 0, 0.1277]], "relaxed_in": "r²SCAN+rVV10", "starting_structure": "a measured one from the Crystallography Open Database"}, "ground_state": {"method": "r²SCAN+rVV10", "program": "dft", "energy_above_hull_meV_per_atom": 7, "magnetic_order": "none"}, "notes_on_the_results": {"notes": ["Light that passes straight through the layers has indices of 2.282 and 2.418, which differ by 0.136. The least direct gap is only 1.42 eV in r²SCAN+rVV10, whose gaps are usually too narrow, so the electronic permittivity and the figures that grow with it may be too large. In our tests r²SCAN's ε∞ was 7% above measurement in GaAs, but 29% in Cu₂O, whose band edge has d states.", "For a field straight across the layers the static permittivity is 9.64. Of the 12.3 that the ions add to the mean permittivity, 4.87 comes from the vibration at 238 cm⁻¹ (kinetic energy 83% O and 14% U), 2.23 from that at 298 cm⁻¹ (97% O) and 1.18 from that at 95 cm⁻¹ (47% Sb, 36% U and 17% O). The lowest vibration that adds 0.1 or more is at 94 cm⁻¹ (52% Sb and 44% U), and adds 0.43. The polar vibrations' mean frequency, weighted by what each adds and taken over inverse squares, is 185 cm⁻¹.", "The lowest optical vibration's kinetic energy is 52% Sb and 44% U, and the highest one's 87% O and 13% U.", "The structure's symmetry forbids piezoelectricity."]}, "run_times": {"this_property": ["r²SCAN+rVV10 finite-difference Γ-point phonons with their ground state (9 atoms, 200 k-points): 4.3 min on 16 vCPUs (AMD EPYC).", "r²SCAN DFPT permittivity and Born charges with their ground state (9 atoms, 200 k-points, 800-point k-mesh for the field's response in a reduced basis, 1,120-point k-mesh for the sum of the electric susceptibility): 1.8 min on 16 vCPUs (AMD EPYC).", "Together these used 99 vCPU-minutes."]}}